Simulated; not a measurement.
{"formula": "HfTa2Si2", "space_group": "P4/mbm", "property": "optical response and colour of a metal", "method": {"name": "r²SCAN", "program": "dft", "known_error": "In our tests on 21 metals, its reflectance near 633 nm missed the measured one by 4 percentage points in the median, but by 19 to 28 in copper, TiN and AuAl₂, and in an earlier test by 38 in VN."}, "notes": ["The spectrum is that of independent particles, without local fields or spin–orbit coupling. The free electrons' damping isn't calculated, but taken as 0.1 eV. The transitions between bands are smeared by 0.1 eV, and their lifetimes, which would smooth peaks and dips, are left out.", "A reflectance is a flat surface's at normal incidence, and the colour is that of its mirror reflection in daylight. They and ε are means over polarisations. The film is free-standing and has that mean ε, and the sunlight is AM1.5G. The sphere is far smaller than the wavelength, and a value for a range is a mean over photon energy.", "The lowest plasmon is taken as the first energy at which ε₁ rises through zero with an ε₂ under 2, or under 5 if that zero is sharp. The strongest peak of energy loss can lie far higher. Over 8 eV ε₁ often grazes zero, so the plasmon can be many eV wide, and another zero could have counted. Its energy hasn't been tested against measurement."], "values": {"unscreened_plasma_energy_of_free_electrons_eV": 2.93, "least_unscreened_plasma_energy_over_polarisations_eV": 2.71, "polarisation_of_plasmon_and_onset": "along c", "lowest_plasmon_eV": 20.42, "interband_onset_eV": null, "reflectance_percent": {"450 nm": 48, "550 nm": 53, "633 nm": 55, "650 nm": 55}, "permittivity_at_633_nm": {"ε1": 3.2, "ε2": 25}, "interband_ε2": {"0.5 eV": 48, "0.75 eV": 49, "1 eV": 41, "1.25 eV": 33, "1.5 eV": 29, "2 eV": 24, "3 eV": 15, "5 eV": 12}, "colour_CIELAB": {"L*": 78, "a*": -1, "b*": 5, "C*": 5}, "sunlight_absorbed_by_an_opaque_piece_percent": 44, "daylight_through_a_10_nm_film_percent": 20, "width_of_hyperbolic_range_eV": 0.0, "absorption_of_a_small_sphere_in_water_um2_per_um3": {"400 to 700 nm": 13, "700 to 1350 nm": 4.2}, "mean_interband_ε2_from_800_to_2500_nm": 40}, "structure": {"cell": {"a": 6.821, "c": 3.485}, "sites": [["Hf", "2a", 0, 0, 0], ["Ta", "4h", 0.1705, 0.6705, 0.5], ["Si", "4g", 0.3747, 0.8747, 0]], "relaxed_in": "r²SCAN", "starting_structure": "a calculated one from the Open Quantum Materials Database"}, "ground_state": {"method": "r²SCAN", "program": "dft", "energy_above_hull_meV_per_atom": 65, "magnetic_order": "none"}, "notes_on_the_results": {"notes": ["The free electrons' plasma energy is 2.93 eV (2.7 across c and 3.3 along c). The plasmon is given for light polarised along c, where the crystal conducts best. That polarisation's ε₁ first rises through zero at 1.46 eV, but with an ε₂ of 26 that is too damped to count as a plasmon. The lowest zero that is sharp, or has little loss, is the plasmon at 20.42 eV.", "Up to 8 eV, the mean ε₂ of the transitions between bands has a local peak of 12 at 7.5 eV. For light polarised along c, the ε₂ of the transitions between bands is already over 1 at 0.3 eV, the lowest energy that is looked at, so no onset is given. A clear window, in which it stays under 1 just above the plasmon, is looked for only where the plasmon lies under 5 eV.", "At 633 nm, depending on the polarisation, it reflects 56% across c and 52% along c, a contrast of 4 points.", "The absorption of a small sphere of it in water has no strong, clear peak between 0.5 and 5 eV, but rises to 39 μm² per μm³ by 5 eV. The sphere's plasmon needs ε₁ near −3.5 and a small ε₂.", "From 5.84 eV to 7.43 eV, ε₁ is negative for one polarisation and positive for another, and that is the widest of several such stretches. But to count as hyperbolic it has to be larger in size than ε₂ in both, and no such range is 0.05 eV wide. Within that stretch it comes nearest at 6.94 eV, where ε is 1.4 + 8.9i across c and −1.2 + 7.7i along c."]}, "run_times": {"this_property": ["r²SCAN single point with independent-particle optics (10 atoms, 400 k-points, 200-point k-mesh for the optics, 142 bands, k·p interpolation between the k-points): 46 s on 4 vCPUs (AMD EPYC)."]}}